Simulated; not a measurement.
{"property": "energy of a planar fault", "host": "Au", "host_structure": "fcc", "fault": "coherent twin boundary on (1 1 1)", "condition": "+2% of biaxial strain", "series": ["The coherent twin boundary on (1 1 1) in fcc Au, by biaxial strain"], "definition": "The energy is the excess over the perfect crystal, for each unit of the fault's area. The strain lies in the fault's plane, and the crystal is free along the normal.", "method": "r²SCAN, with plane waves and PAW, in a periodic cell of 16 atoms with no vacuum, and two boundaries in its 37 Å. The stacking defines the structure, so none was searched for. The atoms and the cell relaxed along the normal, keeping the threefold symmetry. The plane waves faded out smoothly about a cutoff of 420 eV, with Gaussian smearing of 0.2 eV, and energies are taken to zero width. It was relaxed on 21×21×2 k-points, and its energy is on 37×37×3. The DFT code's search for lower electronic states ran on each final structure, on the coarser mesh, and included magnetic ones. PBEsol, RPBE and LDA repeated it as single points on r²SCAN's structures, at 330, 330 and 330 eV. The structures were scaled by 0.990 for PBEsol, 1.018 for RPBE and 0.981 for LDA, which brings the pure host to that functional's own volume. There is no spin–orbit coupling, and no vibration or temperature. Neighbours are listed out to 3.56 Å, or to 1.22 times the nearest one's distance if that is more.", "known_errors": "Against measured intrinsic faults in eight fcc metals, three of them from compilations, the median error was 7% (11 mJ/m²) in r²SCAN, 9% in PBEsol and 21% in RPBE. Other stackings weren't checked, nor any hcp metal but Co. Cells half as long again moved 14 faults' energies by 1.2 mJ/m² (0.5%) on average, and at most by 9 (2.5%). A metal's expansion is an estimate, corrected by the finer mesh's stress and a guessed stiffness, and can differ by 0.05 Å from its relaxed structure's. The effect of strain or of carriers hasn't been checked against measurements.", "fault_energy_mJ_per_m2": {"r2SCAN": 34.4, "PBEsol": 36.5, "RPBE": 27.4, "LDA": 39.8}, "agreement": "The methods agree on the sign. They span 12.4, or 36% of their mean size.", "at_the_fault_r2SCAN": {"energy_for_each_cell_of_the_plane_meV": 16.4, "area_of_that_cell_ang2": 7.66, "on_the_coarser_mesh_mJ_per_m2": 43.2, "expansion_along_the_normal_ang": 0.03, "layers_by_cubic_or_hexagonal_stacking": "cccchccccccchccc", "nearest_inequivalent_atoms": [{"element": "Au", "height_ang": -4.65, "stacking": "cubic", "neighbours_ang": "6 Au at 2.883, 6 Au at 2.975", "bader_charge_e": 0.0}, {"element": "Au", "height_ang": -2.33, "stacking": "cubic", "neighbours_ang": "3 Au at 2.883, 3 Au at 2.896, 6 Au at 2.975", "bader_charge_e": 0.0}, {"element": "Au", "height_ang": 0.0, "stacking": "hexagonal", "neighbours_ang": "6 Au at 2.896, 6 Au at 2.975", "bader_charge_e": 0.0}]}, "perfect_crystal_r2SCAN": {"space_group": "Fm-3m (225)", "unstrained_cell_to_which_the_indices_refer": {"a_ang": 4.124, "b_ang": 4.124, "c_ang": 4.124, "alpha": 90.0, "beta": 90.0, "gamma": 90.0}, "bulk_modulus_at_fixed_shape_and_sites_GPa": 154, "stress_xx_yy_zz_GPa_tension_positive": [1.9, 1.9, 0.0], "atoms": [{"element": "Au", "neighbours_ang": "6 Au at 2.882, 6 Au at 2.975", "bader_charge_e": 0.0}]}, "structure_r2SCAN": {"space_group": "P6_3/mmc (194)", "cell_ang": [[2.975, 0.0, 0.0], [1.487, 2.576, 0.0], [0.0, 0.0, 37.113]], "atoms_ang": ["Au 0.000 0.000 -0.039", "Au 2.975 1.717 2.277", "Au 1.487 0.859 4.592", "Au 0.000 0.000 6.908", "Au 2.975 1.717 9.240", "Au 0.000 0.000 11.571", "Au 1.487 0.859 13.887", "Au 2.975 1.717 16.203", "Au 0.000 0.000 18.518", "Au 1.487 0.859 20.833", "Au 2.975 1.717 23.148", "Au 0.000 0.000 25.464", "Au 1.487 0.859 27.796", "Au 0.000 0.000 30.128", "Au 2.975 1.717 32.444", "Au 1.487 0.859 34.759"]}, "run_times": ["r²SCAN relaxation of the perfect crystal, in the DFT code (1 atoms): 12 s on 8 vCPUs (AMD EPYC).", "r²SCAN relaxation of a fault, with single points of it and of the perfect crystal, in the DFT code, in which at least one calculation stopped for want of memory (16 atoms): 2,642 s on 16 vCPUs (Intel Xeon).", "PBEsol search for the perfect crystal's volume, in the DFT code (1 atoms): 5 s on 8 vCPUs (AMD EPYC).", "PBEsol single points on r²SCAN's structures, in the DFT code (16 atoms): 263 s on 16 vCPUs (Intel Xeon).", "RPBE search for the perfect crystal's volume, in the DFT code (1 atoms): 5 s on 8 vCPUs (AMD EPYC).", "RPBE single points on r²SCAN's structures, in the DFT code (16 atoms): 145 s on 32 vCPUs (AMD EPYC 9755).", "LDA search for the perfect crystal's volume, in the DFT code (1 atoms): 4 s on 8 vCPUs (AMD EPYC).", "LDA single points on r²SCAN's structures, in the DFT code (16 atoms): 135 s on 32 vCPUs (Intel Xeon)."]}